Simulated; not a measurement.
{"formula": "CaAu6Zn6", "space_group": "P6/mmm", "property": "optical response and colour of a metal", "method": {"name": "r²SCAN", "program": "dft", "known_error": "In our tests on 21 metals, its reflectance near 633 nm missed the measured one by 4 percentage points in the median, but by 19 to 28 in copper, TiN and AuAl₂, and in an earlier test by 38 in VN."}, "notes": ["The spectrum is that of independent particles, without local fields or spin–orbit coupling. The free electrons' damping isn't calculated, but taken as 0.1 eV. The transitions between bands are smeared by 0.1 eV, and their lifetimes, which would smooth peaks and dips, are left out.", "A reflectance is a flat surface's at normal incidence, and the colour is that of its mirror reflection in daylight. They and ε are means over polarisations. The film is free-standing and has that mean ε, and the sunlight is AM1.5G. The sphere is far smaller than the wavelength, and a value for a range is a mean over photon energy.", "r²SCAN puts the filled d bands of Au too high, so any transitions from them begin too low, in a true metal by some tenths of an eV.", "The lowest plasmon is taken as the first energy at which ε₁ rises through zero with an ε₂ under 2, or under 5 if that zero is sharp. The strongest peak of energy loss can lie far higher. Over 8 eV ε₁ often grazes zero, so the plasmon can be many eV wide, and another zero could have counted. Its energy hasn't been tested against measurement."], "values": {"unscreened_plasma_energy_of_free_electrons_eV": 5.29, "least_unscreened_plasma_energy_over_polarisations_eV": 4.92, "polarisation_of_plasmon_and_onset": "along c", "lowest_plasmon_eV": 10.86, "interband_onset_eV": null, "reflectance_percent": {"450 nm": 70, "550 nm": 73, "633 nm": 77, "650 nm": 77}, "permittivity_at_633_nm": {"ε1": -20, "ε2": 18}, "interband_ε2": {"0.5 eV": 139, "0.75 eV": 72, "1 eV": 58, "1.25 eV": 51, "1.5 eV": 31, "2 eV": 16, "3 eV": 7.5, "5 eV": 4.8}, "plasmonic_quality_−ε1/ε2_at_633_nm": 1.1, "colour_CIELAB": {"L*": 89, "a*": 1, "b*": 3, "C*": 3}, "sunlight_absorbed_by_an_opaque_piece_percent": 23, "daylight_through_a_10_nm_film_percent": 24, "width_of_hyperbolic_range_eV": 0.0, "absorption_of_a_small_sphere_in_water_um2_per_um3": {"400 to 700 nm": 15, "700 to 1350 nm": 2.4}, "mean_interband_ε2_from_800_to_2500_nm": 63}, "structure": {"cell": {"a": 5.319, "c": 8.885}, "sites": [["Ca", "1a", 0, 0, 0], ["Au", "2c", "1/3", "2/3", 0], ["Au", "2d", "1/3", "2/3", 0.5], ["Au", "2e", 0, 0, 0.3383], ["Zn", "6i", 0.5, 0, 0.2488]], "relaxed_in": "r²SCAN", "starting_structure": "a calculated one from the Alexandria database"}, "ground_state": {"method": "r²SCAN", "program": "dft", "energy_above_hull_meV_per_atom": 0, "magnetic_order": "none"}, "notes_on_the_results": {"notes": ["The free electrons' plasma energy is 5.29 eV (4.9 across c and 6.0 along c). The plasmon is given for light polarised along c, where the crystal conducts best. That polarisation's ε₁ first rises through zero at 7.76 eV, but with an ε₂ of 2.5 that is too damped to count as a plasmon. With such a loss a zero counts only if its width is under a fifth of its energy, and this one's width is 6.68 eV. The lowest zero that is sharp, or has little loss, is the plasmon at 10.86 eV.", "For light polarised along c, the ε₂ of the transitions between bands is already over 1 at 0.3 eV, the lowest energy that is looked at, so no onset is given. A clear window, in which it stays under 1 just above the plasmon, is looked for only where the plasmon lies under 5 eV.", "At 633 nm, depending on the polarisation, it reflects 75% across c and 81% along c, a contrast of 5 points by the unrounded values.", "The absorption of a small sphere of it in water has no strong, clear peak between 0.5 and 5 eV, but rises to 99 μm² per μm³ by 5 eV. The sphere's plasmon needs ε₁ near −3.5 and a small ε₂.", "From 7.93 eV to 8 eV, the highest that is looked at, ε₁ is negative for one polarisation and positive for another. But to count as hyperbolic it has to be larger in size than ε₂ in both, and no such range is 0.05 eV wide. Within that stretch it comes nearest at 7.96 eV, where ε is 0.09 + 2.6i across c and −0.02 + 2.6i along c."]}, "run_times": {"this_property": ["r²SCAN single point with independent-particle optics (13 atoms, 320 k-points, 169 bands, k·p interpolation between the k-points): 2.8 min on 4 vCPUs (Intel Xeon)."]}}